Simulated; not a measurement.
{"formula": "FeInNpO6", "space_group": "P4_2nm", "property": "refractive index and optical absorption", "method": {"name": "r²SCAN+U by independent particles, moved to HSE06's gap, without excitons, local fields, phonons or spin–orbit coupling", "program": "dft", "known_error": "We have no test on magnets, and in our tests on 54 other crystals with direct gaps over 1.2 eV, it missed the refractive index measured below the gap by 3% on average."}, "notes": ["In a magnet one shift for all transitions is crude, and those within an ion's own shell, which colour many such crystals, are missing. With Np, spin–orbit coupling could lower the edge by anything from almost nothing to about 1.2 eV, and no value from this spectrum is corrected for that. If p, d or f levels of Np form a band edge, spin–orbit coupling mixes them, which can brighten a weak or forbidden transition, though not one that parity forbids. r²SCAN+U misplaces the f levels of Np, so the transitions from or to them are unreliable.", "Spin–orbit coupling, which is left out, splits a partly filled f shell, and may change the gap and this spectrum markedly.", "The onsets share the error of HSE06's gap. We have no test on such magnets, and in our tests on four magnetic dioxides of actinides HSE06 missed the measured gap by 0.3 eV on average.", "The remaining notes are on the crystal's structure and ground state.", "A partly filled 5f shell has several states in r²SCAN, and a calculation can end in one that is up to 0.1 eV per atom above the lowest, with another gap and another ranking of the magnetic orders.", "The ground state's moments on neptunium are the spins alone, without the orbital moments that spin–orbit coupling brings. The real moments on neptunium, and their order, may be quite different, or they may vanish.", "r²SCAN puts the filled 5f levels of neptunium too high and the empty ones too low, so the real gap may be much wider than r²SCAN's, as it was by 1.5 to 2 eV in our tests of three dioxides.", "With spin–orbit coupling a gap in r²SCAN+U is usually too narrow, so it needn't be nearer the real one than the gap without.", "r²SCAN+U can choose the wrong magnetic order, or give one to a crystal that really has none."], "values": {"refractive_index_at_long_wavelengths": 2.28, "electronic_permittivity": 5.21, "refractive_index_at_589_nm": 2.4, "refractive_index_at_589_nm_by_polarisation": {"across c": 2.36, "along c": 2.48}, "birefringence_at_long_wavelengths": 0.112, "birefringence_at_589_nm": 0.118, "abbe_number": 14, "onset_of_direct_absorption_at_1_per_μm_eV": 3.17, "onset_above_band_gap_eV": 0.29, "onset_of_direct_absorption_at_10_per_μm_eV": 3.57, "direct_absorption_at_589_nm_per_μm": 0, "efficiency_of_an_ideal_solar_cell_0.5_μm_thick_by_direct_absorption_percent": 3.1}, "structure": {"cell": {"a": 4.839, "c": 9.62}, "sites": [["Fe", "2a", 0, 0, 0], ["In", "2a", 0, 0, 0.3321], ["Np", "2a", 0, 0, 0.6654], ["O", "4c", 0.1871, 0.1871, 0.8349], ["O", "4c", 0.1971, 0.1971, 0.1575], ["O", "4c", 0.2039, 0.2039, 0.5067]], "relaxed_in": "r²SCAN+U (U = 2.5 eV on Fe)", "starting_structure": "a calculated one from the Alexandria database"}, "ground_state": {"method": "r²SCAN+U", "program": "dft", "energy_above_hull_meV_per_atom": 15, "magnetic_order": "ferromagnetic"}, "notes_on_the_results": {"notes": ["Every transition is moved up by 1.11 eV, which makes the least direct gap 2.88 eV, as in HSE06. That is also its band gap.", "The transition across r²SCAN+U's least direct gap, at Γ, is forbidden or nearly so: its Kane energy 2|p|²/m is under 0.01 eV. The first transition at that point whose mean Kane energy is 1 eV or more lies 2.95 eV higher.", "The polarisations' onsets lie close together: their spread, from where one reaches 1 per μm to where all do, is 0.07 eV.", "Up to 10 eV, the mean ε₂, smoothed by 0.1 eV, has peaks of 5.7 at 4.4 eV, 5.5 at 5.1 eV and 6.0 at 6.3 eV.", "Sunlight (AM1.5G) offers 2.6 mA/cm² above the band gap of 2.88 eV, of which a film 500 nm thick on a mirror, with no reflection at its front, absorbs 1.3. With only the radiative loss of a perfect absorber with that gap, a film's efficiency would be 3.1%."]}, "run_times": {"this_property": ["HSE06 single point with band energies, 2 runs (18 atoms, 75 k-points, bands at 7 k-points, spin-polarised): 6.3 to 9.2 min each on 16 vCPUs (Intel Xeon).", "PBEsol+U single point, 2 runs (18 atoms, 18 k-points, spin-polarised): 27 to 30 s each on 4 vCPUs (Intel Xeon).", "PBEsol+U search for the lowest filling of the orbitals (18 atoms, 18 k-points, spin-polarised, light settings): 38 s on 4 vCPUs (Intel Xeon).", "r²SCAN+U single point with independent-particle optics, 2 runs (18 atoms, 196 k-points, spin-polarised): 1.8 min (1 k-point for the optics, 60 empty bands) and 14 min (85 empty bands, k·p interpolation between the k-points) on 16 vCPUs.", "Together these used 8.4 vCPU-hours."]}}